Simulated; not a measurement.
{"formula": "La8CSe4S3", "space_group": "R-3m", "property": "optical response and colour of a metal", "method": {"name": "r²SCAN+rVV10", "program": "dft", "known_error": "In our tests on 21 metals, its reflectance near 633 nm missed the measured one by 4 percentage points in the median, but by 19 to 28 in copper, TiN and AuAl₂, and in an earlier test by 38 in VN."}, "notes": ["The spectrum is that of independent particles, without local fields or spin–orbit coupling. The free electrons' damping isn't calculated, but taken as 0.1 eV. The transitions between bands are smeared by 0.1 eV, and their lifetimes, which would smooth peaks and dips, are left out.", "A reflectance is a flat surface's at normal incidence, and the colour is that of its mirror reflection in daylight. They and ε are means over polarisations. The film is free-standing and has that mean ε, and the sunlight is AM1.5G. The sphere is far smaller than the wavelength, and a value for a range is a mean over photon energy. The dip is the lowest clear local minimum from 390 to 750 nm, and its place is only rough.", "r²SCAN+rVV10 misplaces the f levels of La, so the transitions from or to them are unreliable.", "The lowest plasmon is taken as the first energy at which ε₁ rises through zero with an ε₂ under 2, or under 5 if that zero is sharp. The strongest peak of energy loss can lie far higher. Over 8 eV ε₁ often grazes zero, so the plasmon can be many eV wide, and another zero could have counted. Its energy hasn't been tested against measurement."], "values": {"unscreened_plasma_energy_of_free_electrons_eV": 2.65, "least_unscreened_plasma_energy_over_polarisations_eV": 2.54, "polarisation_of_plasmon_and_onset": "none, as they are those of the mean ε", "lowest_plasmon_eV": 11.68, "interband_onset_eV": null, "reflectance_percent": {"450 nm": 17, "550 nm": 12, "633 nm": 28, "650 nm": 30}, "permittivity_at_633_nm": {"ε1": -0.39, "ε2": 3.1}, "dip_in_reflectance": {"wavelength_nm": 550, "reflectance_percent": 12}, "interband_ε2": {"0.5 eV": 57, "0.75 eV": 36, "1 eV": 15, "1.25 eV": 6.2, "1.5 eV": 3.5, "2 eV": 2.8, "3 eV": 2.9, "5 eV": 6.7}, "plasmonic_quality_−ε1/ε2_at_633_nm": 0.13, "colour_CIELAB": {"L*": 46, "a*": 17, "b*": -2, "C*": 17}, "sunlight_absorbed_by_an_opaque_piece_percent": 53, "daylight_through_a_10_nm_film_percent": 76, "width_of_hyperbolic_range_eV": 0.0, "absorption_of_a_small_sphere_in_water_um2_per_um3": {"400 to 700 nm": 20, "700 to 1350 nm": 22}, "mean_interband_ε2_from_800_to_2500_nm": 20}, "structure": {"cell": {"a": 8.351, "c": 20.849}, "sites": [["La", "6c", 0, 0, 0.2551], ["La", "18h", 0.1559, 0.8441, 0.0738], ["C", "3a", 0, 0, 0], ["Se", "3b", 0, 0, 0.5], ["Se", "9d", 0.5, 0, 0.5], ["S", "9e", 0.5, 0, 0]], "relaxed_in": "r²SCAN+rVV10", "starting_structure": "a calculated one from the Alexandria database"}, "ground_state": {"method": "r²SCAN+rVV10", "program": "dft", "energy_above_hull_meV_per_atom": 0, "magnetic_order": "none"}, "notes_on_the_results": {"notes": ["The free electrons' plasma energy is 2.65 eV (2.7 across c and 2.5 along c). The mean ε₁ first rises through zero at 2.03 eV, but with an ε₂ of 2.7 that is too damped to count as a plasmon. With such a loss a zero counts only if its width is under a fifth of its energy, and this one's width is 0.76 eV. The lowest zero that is sharp, or has little loss, is the plasmon at 11.68 eV.", "Up to 8 eV, the mean ε₂ of the transitions between bands has a local peak of 8.9 at 6.3 eV. It is already over 1 at 0.3 eV, the lowest energy that is looked at, so no onset is given. A clear window, in which it stays under 1 just above the plasmon, is looked for only where the plasmon lies under 5 eV.", "Between 0.5 and 5 eV, a small sphere of it in water absorbs with its most prominent peak at 1.64 eV, where its cross-section for each volume is 62 μm² per μm³ and ε is −3.4 + 2.4i for the polarisation that absorbs most. The sphere's plasmon needs ε₁ near −3.5 and a small ε₂.", "From 6.67 eV to 6.79 eV, ε₁ is negative for one polarisation and positive for another, and that is the widest of several such stretches. But to count as hyperbolic it has to be larger in size than ε₂ in both, and no such range is 0.05 eV wide. Within that stretch it comes nearest at 6.71 eV, where ε is −0.14 + 7.8i across c and 0.15 + 7.8i along c."]}, "run_times": {"this_property": ["r²SCAN+rVV10 single point with independent-particle optics (16 atoms, 196 k-points, 299 bands, k·p interpolation between the k-points): 89 s on 16 vCPUs (AMD EPYC)."]}}